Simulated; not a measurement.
{"formula": "GaS", "space_group": "P6_3/mmc", "property": "relaxed structure and ground state", "method": {"name": "BEEF-vdW", "program": "VASP 6.6.1", "in_general": "The crystal is relaxed with density functional theory in VASP, a plane-wave PAW code, using BEEF-vdW, a nonlocal van der Waals functional that was trained on molecules, solids and surfaces, with spin. DFT starts from a learned potential's guess (PET-MAD or PET-OMat) where that lies near the starting structure, and from the starting structure too where the guess goes far. A few collinear magnetic orders are tried wherever a moment survives, and the relaxation keeps the starting symmetry unless such an order lowers it. All this is at 0 K, for perfectly ordered crystals, without zero-point energy, spin–orbit coupling or a Hubbard U. VASP gives the energies, forces and stresses, and our own optimiser moves the atoms and the cell, with the stress corrected for the finite cutoff."}, "values": {"volume_Å3_per_atom": 23.84, "density_g_per_cm3": 3.54, "formation_energy_eV_per_atom": -0.673, "band_gap_eV": 1.67, "least_direct_gap_eV": 1.67, "magnetic_order": "none"}, "structure": {"cell": {"a": 3.658, "c": 16.465}, "sites": [["Ga", "4f", "1/3", "2/3", 0.1744], ["S", "4f", "1/3", "2/3", 0.6088]], "relaxed_in": "BEEF-vdW", "starting_structure": "a measured one from the Crystallography Open Database", "before_relaxation": {"space_group": "P6_3/mmc", "cell": {"a": 3.585, "c": 15.5}, "sites": [["Ga", "4f", "1/3", "2/3", 0.17], ["S", "4f", "1/3", "2/3", 0.6]]}}, "measured": ["Measured at an unlisted temperature: a = 3.585 Å and c = 15.500 Å (Wyckoff, Crystal Structures, volume 1, 1963; COD 9008966). The relaxed volume is 10.6% larger. In the measured cell, the relaxed fractional coordinates put every atom within 0.14 Å of its measured place."], "notes_on_the_results": {"notes": ["Relaxed GaS: space group P6_3/mmc, 8 atoms in the primitive cell, 23.84 Å³ per atom, 3.54 g/cm³", "Neighbours: Ga has 3 S at 2.37 Å and 1 Ga at 2.49 Å [GaS₃, with angles of 101°]. S has 3 Ga at 2.37 Å.", "The strongest bonds, judged by their lengths, form layers, and the shortest contact between those is S–S at 4.16 Å.", "Formation energy: −0.673 eV per atom, from α-Ga (space group Cmce) and orthorhombic S₈ (space group Fddd).", "Magnetism: no moments survive from a start with parallel spins.", "Band gap (BEEF-vdW): 1.67 eV, direct, at Γ."]}, "run_times": {"this_calculation": ["VASP, BEEF-vdW single point (8 atoms, 50 k-points, spin-polarised, light settings): 84 s on 16 vCPUs (AMD EPYC).", "The learned potential PET-OMat, finite-difference Hessian to precondition DFT's relaxation, 2 runs (8 atoms): 9 s each on 4 vCPUs.", "VASP, BEEF-vdW relaxation, 2 runs (8 atoms): 2.4 min (128 k-points, 3 steps) and 2.4 min (50 k-points, 5 steps) on 16 vCPUs (AMD EPYC).", "VASP, BEEF-vdW single point with band energies (8 atoms, 98 k-points, bands at 60 k-points): 86 s on 16 vCPUs (Intel Xeon).", "Together these used 2.1 vCPU-hours."]}}